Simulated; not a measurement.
{"formula": "GdAlO3", "space_group": "Pnma", "property": "the elastic constants, and the bulk, shear and Young's moduli", "method": {"name": "small strains, starting from the crystal as relaxed in optB88-vdW", "program": "VASP 6.6.1", "run_in": "optB88-vdW", "as_run": ["VASP strained the relaxed crystal, in optB88-vdW."], "in_general": "The cell is strained slightly along each independent direction, its atoms are relaxed, and the elastic constants are read from the stresses, in the ground state's own method and magnetic order. The moduli are Hill's means for a dense polycrystal at 0 K. They say how a perfect crystal gives at first, and nothing of when it yields or breaks. Our DFT code, VASP or ABINIT gives the forces and stresses, and our own scripts fit the constants to them. Outside our DFT code they also relax the atoms, and they correct VASP's stress for its cutoff."}, "notes": ["VASP strained the relaxed crystal, in optB88-vdW."], "values": {"bulk_modulus_in_GPa": 192, "shear_modulus_in_GPa": 114, "Young's_modulus_in_GPa": 285}, "structure": {"cell": {"a": 5.344, "b": 7.484, "c": 5.272}, "sites": [["Gd", "4c", 0.0416, 0.25, 0.4907], ["Al", "4a", 0, 0, 0], ["O", "4c", 0.4837, 0.25, 0.576], ["O", "8d", 0.2129, 0.5404, 0.7132]], "relaxed_in": "optB88-vdW", "starting_structure": "a measured one from the Crystallography Open Database"}, "notes_on_the_results": {"notes": ["Elastic constants in GPa (atoms relaxed under strains of about 1%, x along a and y in the plane of a and b): C₁₁ = 286, C₁₂ = 121, C₁₃ = 116, C₂₂ = 325, C₂₃ = 144, C₃₃ = 367, C₄₄ = 136, C₅₅ = 95.1, C₆₆ = 150.", "A polycrystal, by Hill's mean: bulk modulus 192 GPa, shear modulus 114 GPa, Young's modulus 285 GPa, Poisson's ratio 0.25."]}, "run_times": {"this_calculation": ["The learned potential PET-OMat, finite-difference Hessian to precondition DFT's relaxation, 7 runs (20 atoms): 11 to 13 s each on 4 vCPUs (AMD EPYC), summing to 83 s.", "VASP, optB88-vdW relaxation in a fixed cell for the elastic constants, 7 runs (20 atoms, 96 k-points, spin-polarised): from 6.1 min (2 steps) to 10 min (3 steps) on 32 vCPUs, summing to 56 min.", "Together these used 30 vCPU-hours."]}}